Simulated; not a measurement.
{"formula": "Ba2SrGa2", "space_group": "P-3m1", "property": "electric field gradients and quadrupole couplings", "method": {"name": "r²SCAN", "program": "dft", "known_error": "These runs use the DFT code's usual PAW data, as the ground state did."}, "notes": ["The gradients are for atoms at rest. Vzz is the tensor's principal value of largest size. A coupling is the size of eQVzz/h, for the isotope's tabulated quadrupole moment Q (Stone, IAEA, INDC(NDS)-0833, 2021).", "The gradients are those of the magnetic state, whose order, uneven filling of the orbitals or slight distortion can give a site a gradient or an asymmetry that the structure's symmetry forbids. Where it makes a site's atoms differ, the largest is given. An NQR line leaves out the hyperfine field of that order, which would split it."], "caution": "Some of these results are doubtful; see the notes after them.", "structure": {"cell": {"a": 5.529, "c": 7.271}, "sites": [["Ba", "2d", "1/3", "2/3", 0.3302], ["Sr", "1a", 0, 0, 0], ["Ga", "2d", "1/3", "2/3", 0.8613]], "relaxed_in": "r²SCAN", "starting_structure": "a calculated one from the Alexandria database"}, "values": {"sites": {"Ba": {"Vzz_1e21_V_per_m2": -4.19, "asymmetry": 0.0, "isotope": "137Ba", "quadrupole_coupling_size_MHz": 23.9, "highest_NQR_line_MHz": 11.9}, "Sr": {"Vzz_1e21_V_per_m2": 6.87, "asymmetry": 0.0, "isotope": "87Sr", "quadrupole_coupling_size_MHz": 50.7, "highest_NQR_line_MHz": 8.44}, "Ga": {"Vzz_1e21_V_per_m2": -1.05, "asymmetry": 0.0, "Vzz_axis": "along c (towards a neighbouring Ba)", "isotope": "69Ga", "quadrupole_coupling_size_MHz": 4.34, "highest_NQR_line_MHz": 2.17}}}, "ground_state": {"method": "r²SCAN", "program": "dft", "energy_above_hull_meV_per_atom": 89, "magnetic_order": "antiferromagnetic", "kind_of_order_is_decided_in_this_method": false}, "notes_on_the_results": {"notes": ["By Löwdin's projections in the DFT code, Ga's p orbital along the axis of Vzz holds 0.75 electrons, and the two across it 0.72 each on average. These counts move charge from anions to cations, so they compare only between sites with like neighbours, and to about 0.03 electron. In our tests an imbalance of under 0.2 electron followed the gradient poorly.", "At Ba and Sr, a coarser mesh of k-points may change the gradient by up to a quarter, or by 0.04 × 10²¹ V/m² where it is small.", "The remaining notes are on the crystal's structure and ground state.", "The magnetic order is undecided, since the lowest states are too close to rank with confidence. Only some starts reach its moments, and DFT often gives such a metal moments that the real one lacks, so this one's may not be real."]}, "run_times": {"this_property": ["r²SCAN single point with electric field gradients (5 atoms, 2,304 k-points, spin-polarised): 3.6 min on 4 vCPUs (Intel Xeon).", "r²SCAN single point with electric field gradients on a coarser k-mesh as a check (5 atoms, 1,152 k-points, spin-polarised): 1.8 min on 4 vCPUs (Intel Xeon).", "r²SCAN single point, 2 runs (5 atoms, 486 k-points, spin-polarised): 2.6 to 2.9 min each on 4 vCPUs (Intel Xeon).", "Together these used 44 vCPU-minutes."]}}